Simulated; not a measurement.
{"formula": "LiAm2RuO6", "space_group": "P2_1/c", "property": "relaxed structure and formation energy", "method": {"name": "r²SCAN", "program": "dft", "known_error": "On compounds of Pa to Cm in our tests, with or without rVV10, it missed over 50 measured formation enthalpies by 0.07 to 0.08 eV per atom and 147 volumes by 2.2% on average."}, "notes": ["DFT took every step of the relaxation. No distortion of lower symmetry was looked for, except any that an order of spins or orbitals brings, so the crystal may be unstable against one.", "The values with spin–orbit coupling rest on a further run, with no atom moved and the spins started along c. All the others leave it out. With Pa to Cm we haven't tested the coupling's effect on the formation energy against measurement, and it can differ much between functionals and between programs.", "The hull is built from a list of measured and predicted phases of these elements, in the same method. Most of those were relaxed by a learned potential and then loosely by DFT, which in a few left the potential's cell as it was.", "In our tests the cohesive energies of 22 transition metals missed by 0.4 eV per atom on average, and a compound carries its elements' errors in proportion.", "In our tests the cohesive energies of Th to Cm missed by up to 1 eV per atom.", "The density takes Am's mass number as 243.", "A label such as O1 counts that element's sites, in the structure's order.", "Our list of phases has no other structure of this formula, so none was compared.", "Nearly all the compounds of Am from which the hull is built are copies of like elements' compounds, so a missing competing phase is likelier than usual.", "A partly filled 5f shell has several states in r²SCAN, and a calculation can end in one that is up to 0.1 eV per atom above the lowest, with another gap and another ranking of the magnetic orders. In our tests against measurement, r²SCAN bound trivalent americium too weakly, by about 0.8 eV for each Am atom, and tetravalent by 0.4. So it can make americium divalent where it really isn't.", "The moments on americium are the spins alone, without the orbital moment. In trivalent americium, the usual kind, the orbital moment cancels the spin, so americium may really have no moment.", "Americium has no stable isotope, so this crystal is radioactive.", "The magnetic orders were compared without spin–orbit coupling, which is strong on Ru, and can change which is lowest.", "r²SCAN can choose the wrong magnetic order, or give one to a crystal that really has none."], "values": {"formation_energy_eV_per_atom": -2.436, "energy_above_hull_meV_per_atom": 25, "cohesive_energy_eV_per_atom": 5.39, "band_gap_eV": 0.05, "gap_is_direct": true, "least_direct_gap_eV": 0.05, "density_g_per_cm3": 9.78, "volume_Å3_per_atom": 11.71, "magnetic_order": "ferrimagnetic", "kind_of_order_is_decided_in_this_method": true, "net_moment_μB_per_formula_unit": 9.0, "formation_energy_with_spin_orbit_eV_per_atom": -2.481, "band_gap_with_spin_orbit_eV": 0.0, "dimensions_of_bonding": 3, "is_polar": false, "nearest_neighbours_Å": {"Li–O": 1.97, "Ru–O": 1.97, "Am–O": 2.29}, "neighbours": {"Li": "6 O (2 at 1.97, 2 at 2.16 and 2 at 2.18 Å) [LiO₆ octahedron, uneven bonds, angles 86 to 94°]", "Am": "8 O at 2.29 to 2.66 Å [1 more O at 3.23 Å]", "Ru": "6 O at 1.97 Å [RuO₆ octahedron]", "O1": "1 Ru at 1.97 Å, 1 Li at 2.18 Å and 3 Am (1 at 2.32, 1 at 2.53 and 1 at 2.66 Å)", "O2": "1 Ru at 1.97 Å, 1 Li at 2.16 Å and 3 Am (1 at 2.36, 1 at 2.59 and 1 at 2.63 Å)", "O3": "1 Ru at 1.97 Å, 1 Li at 1.97 Å and 2 Am at 2.29 and 2.35 Å"}, "shortest_distances_of_other_pairs_Å": {"Li–Am": 3.1, "Am–Ru": 3.11, "Li–Ru": 3.77, "Am–Am": 3.86}, "lowest_mixture_of_other_formulas": [{"formula": "Am11O20", "space_group": "P-1", "share_of_atoms": 0.564, "formation_energy_eV_per_atom": -3.176, "structure_is_by_analogy": true}, {"formula": "Li2RuO3", "space_group": "C2/m", "share_of_atoms": 0.3, "formation_energy_eV_per_atom": -1.718, "structure_is_from": "OQMD"}, {"formula": "RuO2", "space_group": "P4_2/mnm", "share_of_atoms": 0.13, "formation_energy_eV_per_atom": -1.193, "structure_is_from": "the Materials Project"}, {"formula": "Ru", "share_of_atoms": 0.007}], "energy_above_that_mixture_meV_per_atom": 25}, "structure": {"cell": {"a": 5.37, "b": 5.781, "c": 9.214, "beta": 125.02}, "sites": [["Li", "2a", 0, 0, 0], ["Am", "4e", 0.2397, 0.0734, 0.7494], ["Ru", "2d", 0.5, 0, 0.5], ["O", "4e", 0.1455, 0.1732, 0.4544], ["O", "4e", 0.2804, 0.7044, 0.4496], ["O", "4e", 0.3489, 0.0334, 0.2496]], "relaxed_in": "r²SCAN", "before_relaxation": {"source": "a guess, made by putting other elements into another crystal's structure, with its cell estimated from like compounds, by learned potentials and a fit to DFT's volumes", "space_group": "P2_1/c", "cell": {"a": 5.427, "b": 5.519, "c": 9.38, "beta": 125.15}, "sites": [["Li", "2a", 0, 0, 0], ["Am", "4e", 0.2308, 0.0747, 0.7485], ["Ru", "2d", 0.5, 0, 0.5], ["O", "4e", 0.1493, 0.1827, 0.4486], ["O", "4e", 0.2648, 0.7089, 0.4432], ["O", "4e", 0.3617, 0.0351, 0.2557]]}}, "notes_on_the_results": {"notes": ["Through its 6 O, Li shares faces with 2 Am, edges with 4 Am, and corners with 2 Am and 6 Ru. Through its 8 O, Am shares faces with 1 Li and 1 Ru, edges with 2 Li, 4 Am and 2 Ru, and corners with 1 Li, 6 Am and 1 Ru. Through its 6 O, Ru shares faces with 2 Am, edges with 4 Am, and corners with 6 Li and 2 Am.", "The formation energy is relative to bcc Li, distorted double hcp Am (antiferromagnetic in r²SCAN, unlike the real metal), hcp Ru and O₂ molecules.", "The relaxed crystal is itself among the listed phases, one built by analogy with a form of LiSm₂RuO₆.", "The band gap is direct, at Γ. Both edges of the gap belong to the majority spin. r²SCAN puts the filled 5f levels of americium too high and the empty ones too low, so the real gap may be much wider than r²SCAN's, as it was by 1.5 to 2 eV in our tests of three dioxides.", "With spin–orbit coupling it has no gap, as the valence and conduction bands, of both spins together, touch."]}, "run_times": {"relaxation_and_ground_state": ["r²SCAN single point (20 atoms, 36 k-points, spin-polarised): 2.2 min on 4 vCPUs (Intel Xeon).", "r²SCAN single point, 23 runs (spin-polarised): from 37 s (20 atoms, 120 k-points, light settings) to 4.2 min (20 atoms, 168 k-points) on 16 vCPUs, summing to 40 min.", "r²SCAN relaxation, 2 runs (20 atoms, spin-polarised): 11 min (200 k-points, 9 steps) and 18 min (90 k-points, 10 steps) on 16 vCPUs (Intel Xeon).", "r²SCAN single point with band energies, 3 runs (20 atoms, spin-polarised): from 89 s (120 k-points, bands at 17 k-points) to 5.0 min (378 k-points, bands at 273 k-points) on 16 vCPUs (Intel Xeon), summing to 9.1 min.", "r²SCAN+SOC single point with band energies (20 atoms, 120 k-points, bands at 17 k-points): 4.1 min on 16 vCPUs (AMD EPYC).", "Together these used 22 vCPU-hours."]}}